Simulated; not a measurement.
{"formula": "AuSn3Se2", "space_group": "I4/mmm", "property": "surface energy and work function", "of": {"face": "(1 1 0)", "termination": "AuSn3Se2, with AuSn3Se2 at 2.91 Å beneath it as cut"}, "method": {"name": "r²SCAN+rVV10 on a slab", "program": "dft", "known_error": "In our r²SCAN tests, work functions were 0.2 eV too low on average and up to 0.7 (37 faces of 16 crystals), and five elements' mean surface energies within 21% of measurement; compounds' are untested."}, "notes": ["The surface stress is rough: in our test on one face of a metal, it went from 0.8 to 1.9 N/m with the mesh and the thickness.", "The cut breaks 7.9 Sn–Se (2.92 Å) and 3.9 Au–Sn (2.91 Å) bonds per nm², for the two new faces together.", "The slab is bare and stoichiometric. A learned potential (PET-OMat) chose its cut and starting positions, from which r²SCAN+rVV10 relaxed it. A reconstruction may have been missed, and no other thickness was tried.", "The values leave out spin–orbit coupling."], "structure": {"cell": {"a": 4.115, "c": 17.504}, "sites": [["Au", "2a", 0, 0, 0], ["Sn", "2b", 0, 0, 0.5], ["Sn", "4e", 0, 0, 0.1592], ["Se", "4e", 0, 0, 0.3268]], "relaxed_in": "r²SCAN+rVV10", "starting_structure": "a calculated one from the Alexandria database", "slab": {"atoms": 30, "thickness_A": 14.5, "surface_cell": {"a": 5.82, "b": 9.22, "gamma": 108.4}}}, "values": {"surface_energy_J_per_m2": 0.42, "work_function_eV": 4.17, "tensile_surface_stress_averaged_over_directions_N_per_m": 0.2, "outer_atoms_move_out_from_slab_middle_A": {"Sn": {"least": -0.28, "greatest": -0.04}, "Se": 0.0, "Au": -0.21}}, "ground_state": {"method": "r²SCAN+rVV10", "program": "dft", "energy_above_hull_meV_per_atom": 44, "magnetic_order": "none"}, "run_times": {"this_property": ["The learned potential PET-OMat, first guess at the structure, which DFT may not use (6 atoms): 9 s on 4 vCPUs (Intel Xeon).", "The learned potential PET-OMat, screening and relaxations of candidate slabs, 3 runs (at most 112 atoms): from 41 s (1 face) to 2.9 min (13 faces) on 16 vCPUs (AMD EPYC), summing to 4.6 min.", "r²SCAN+rVV10 relaxation in a fixed cell, 2 runs (cell with vacuum): 17 s (12 atoms, 81 k-points, 5 steps) and 2.5 min (30 atoms, 28 k-points, 4 steps) on 4 vCPUs.", "r²SCAN+rVV10 relaxation in a fixed cell (48 atoms, 27 k-points, cell with vacuum, 7 steps): 4.2 min on 16 vCPUs (Intel Xeon).", "r²SCAN+rVV10 single point, 4 runs: from 32 s (12 atoms, 196 k-points, cell with vacuum) to 2.6 min (30 atoms, 60 k-points, cell with vacuum) on 4 vCPUs (Intel Xeon), summing to 6.0 min.", "r²SCAN+rVV10 single point, 2 runs: 22 s (12 atoms, 952 k-points) and 2.1 min (48 atoms, 56 k-points, cell with vacuum) on 16 vCPUs.", "Together these used 3.6 vCPU-hours.", "These runs were for 3 cuts of its faces together."]}}